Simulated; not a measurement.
{"formula": "TiTa2Ru", "space_group": "I4/mmm", "property": "relaxed structure and formation energy", "method": {"name": "r²SCAN", "program": "dft", "known_error": "On alloys and other crystals with few anions or none in our tests, it missed measured formation enthalpies by 0.05 eV per atom and volumes by 1.5% on average. Its competing phases and elements may have used any of our builds. Put on one zero, their energies agreed within 0.13 meV per atom in nine of ten, but about one magnetic run in fifty ended in another state."}, "notes": ["A learned potential took the relaxation's first steps, and DFT finished it. No distortion of lower symmetry was looked for, except any that an order of spins or orbitals brings, so the crystal may be unstable against one.", "The values with spin–orbit coupling rest on a further run, with no atom moved. All the others leave it out.", "The hull is built from a list of measured and predicted phases of these elements, in the same method. Most of those were relaxed by a learned potential and then loosely by DFT, which in a few left the potential's cell as it was.", "In our tests the cohesive energies of 22 transition metals missed by 0.4 eV per atom on average, and a compound carries its elements' errors in proportion.", "The states at the Fermi level are averaged over about 0.1 eV.", "A label such as Ta1 counts that element's sites, in the structure's order.", "The formation energy is relative to ω-Ti (lower in r²SCAN than its usual form), bcc Ta and hcp Ru.", "Our list of phases has no other structure of this formula, so none was compared."], "structure": {"cell": {"a": 4.438, "c": 13.303}, "sites": [["Ti", "4e", 0, 0, 0.1341], ["Ta", "4c", 0, 0.5, 0], ["Ta", "4e", 0, 0, 0.3684], ["Ru", "4d", 0, 0.5, 0.25]], "relaxed_in": "r²SCAN", "before_relaxation": {"source": "a calculated one from the Alexandria database", "space_group": "I4/mmm", "cell": {"a": 4.466, "c": 13.294}, "sites": [["Ti", "4e", 0, 0, 0.133], ["Ta", "4c", 0, 0.5, 0], ["Ta", "4e", 0, 0, 0.369], ["Ru", "4d", 0, 0.5, 0.25]]}}, "values": {"formation_energy_eV_per_atom": -0.366, "energy_above_hull_meV_per_atom": 58, "cohesive_energy_eV_per_atom": 7.09, "band_gap_eV": 0.0, "states_at_fermi_level_per_eV_per_atom": 0.62, "unenhanced_sommerfeld_coefficient_mJ_per_K2_per_mol_of_atoms": 1.45, "density_g_per_cm3": 12.95, "volume_Å3_per_atom": 16.37, "magnetic_order": "none", "formation_energy_with_spin_orbit_eV_per_atom": -0.372, "band_gap_with_spin_orbit_eV": 0.0, "states_at_fermi_level_with_spin_orbit_per_eV_per_atom": 0.63, "dimensions_of_bonding": 3, "is_polar": false, "nearest_neighbours_Å": {"Ti–Ru": 2.7, "Ta–Ru": 2.72, "Ta–Ta": 2.83}, "neighbours": {"Ti": "4 Ru at 2.70 Å and 9 Ta (4 at 2.85, 1 at 3.12 and 4 at 3.14 Å)", "Ta1": "8 Ta (4 at 2.83 and 4 at 3.14 Å), 4 Ti at 2.85 Å and 2 Ru at 3.33 Å", "Ta2": "4 Ru at 2.72 Å, 5 Ta (4 at 2.83 and 1 at 3.50 Å) and 5 Ti (1 at 3.12 and 4 at 3.14 Å)", "Ru": "4 Ti at 2.70 Å, 6 Ta (4 at 2.72 and 2 at 3.33 Å) and 4 Ru at 3.14 Å"}, "shortest_distances_of_other_pairs_Å": {"Ti–Ti": 3.57}, "lowest_mixture_of_other_formulas": [{"formula": "TiRu", "space_group": "Pm-3m", "share_of_atoms": 0.5, "formation_energy_eV_per_atom": -0.839, "structure_is_from": "the Materials Project"}, {"formula": "Ta", "space_group": "P-42_1m", "share_of_atoms": 0.5, "formation_energy_eV_per_atom": -0.01, "lies_below_the_elements_reference": true, "structure_is_from": "the Materials Project"}], "energy_above_that_mixture_meV_per_atom": 58}, "notes_on_the_results": {"notes": ["No lower state came from starting with parallel or opposed spins."]}, "run_times": {"relaxation_and_ground_state": ["The learned potential PET-MAD, first guess at the structure, which DFT may not use (8 atoms): 20 s on 4 vCPUs (Intel Xeon).", "r²SCAN single point, 10 runs: from 6 s (8 atoms, 243 k-points, light settings) to 23 s (16 atoms, 128 k-points, spin-polarised, light settings) on 4 vCPUs (AMD EPYC), summing to 1.9 min.", "r²SCAN single point, 2 runs (16 atoms, 128 k-points, spin-polarised, light settings): 11 to 12 s each on 16 vCPUs (AMD EPYC).", "r²SCAN relaxation (8 atoms, 288 k-points, 6 steps): 11 s on 4 vCPUs (AMD EPYC).", "r²SCAN single point with band energies (8 atoms, 400 k-points, bands at 172 k-points): 19 s on 4 vCPUs (AMD EPYC).", "r²SCAN single point with density of states (8 atoms, 147 k-points, 1,176-point k-mesh for the density of states): 14 s on 4 vCPUs (AMD EPYC).", "r²SCAN+SOC single point with density of states (8 atoms, 147 k-points, 1,176-point k-mesh for the density of states): 15 s on 16 vCPUs (AMD EPYC).", "Together these used 22 vCPU-minutes."]}}